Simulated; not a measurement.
{"formula": "CrGeSe3", "space_group": "P2_1/m", "property": "Bader charges", "method": {"name": "r²SCAN+rVV10, with Bader's analysis of the density", "program": "our DFT code", "known_error": "In our tests on over 100 crystals, our DFT code's and VASP's mean charges of an element differed by 0.01 e in the median, and by about 0.3 e at most, in perchlorates, where our DFT code's match a calculation with all the electrons."}, "notes": ["Sites are numbered by element in the order of the structure's list, and are given only where an element's atoms differ by 0.05 e or more.", "A Bader charge is not an oxidation state: in a salt it's usually smaller, and in an alloy it also counts how the atoms share the space.", "Our own script averages the atoms' charges, and gives any maximum of the density on a bond between two like atoms of a non-metal or metalloid to those atoms.", "The remaining notes are on the crystal's structure and ground state.", "A non-collinear magnetic order, of which none was calculated, may be lower.", "r²SCAN+rVV10 can choose the wrong magnetic order, or give one to a crystal that really has none."], "caution": "The crystal's structure or ground state is in some doubt; see the notes after the results.", "structure": {"cell": {"a": 6.459, "b": 3.677, "c": 9.158, "beta": 88.84}, "sites": [["Cr", "2e", 0.0762, 0.25, 0.3354], ["Ge", "2e", 0.4308, 0.25, 0.7025], ["Se", "2e", 0.0797, 0.25, 0.8146], ["Se", "2e", 0.3914, 0.25, 0.166], ["Se", "2e", 0.7608, 0.25, 0.5105]], "relaxed_in": "r²SCAN+rVV10", "starting_structure": "a calculated one from the Alexandria database"}, "values": {"mean_charges_e": {"Cr": 1.23, "Ge": 0.85, "Se": -0.7}, "charges_of_unlike_sites_e": {"Se1": -0.66, "Se2": -0.6, "Se3": -0.82}, "mean_basin_volumes_Å3": {"Cr": 10.7, "Ge": 15.4, "Se": 27.5}}, "ground_state": {"method": "r²SCAN+rVV10", "program": "our DFT code", "energy_above_hull_meV_per_atom": 47, "magnetic_order": "antiferromagnetic"}, "notes_on_the_results": {"notes": ["The remaining notes are on the crystal's structure and ground state.", "The crystal lies 47 meV per atom above another structure of this formula, one built by analogy with a form of CrGeTe₃, in space group R-3.", "Against the structure on which the magnetic orders were first compared, the lowest one's relaxation strains the crystal by up to 1.7% and shifts atoms by up to 0.09 Å.", "Calculated moments can open a gap as narrow as this crystal's in one that is really a metal, as r²SCAN's do in TaSe₂, though a real gap may also be wider."]}, "run_times": {"this_property": ["Our DFT code, r²SCAN+rVV10 single point with Bader charges (20 atoms, 200 k-points, spin-polarised): 65 s on 16 vCPUs (AMD EPYC)."]}}